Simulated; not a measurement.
{"series": "The ions of TaF₄₋ₙ(OH)ₙ, in the gas", "what_changes": "the number of F ligands that OH replaces, n", "about": "These values are gathered from the members' own records, and the series may have further members that aren't given here. A pair of members is compared in the methods that have both. The methods disagree on it if two put it in opposite orders, each by more than any stated margin, and it's otherwise too close to tell if one is within that margin. Signs are counted likewise. A percentage is null where the mean size is within the margin. Agreement between methods doesn't show that they're right.", "quantities": [{"quantity": "the vertical ionisation energy, in eV", "methods_and_checks": ["Single points in PySCF, in a triple-zeta basis with diffuse functions (quadruple zeta for CCSD(T)), on ωB97X-D3(BJ) structures, with a shared spin–orbit shift and, unless the value is vertical, zero-point energy. A member may never have been made. The check that follows covers only the members that are marked as within it. On 24 measured vertical ionisation energies of transition metals' compounds (d⁰ and d¹⁰ halides and oxides, metallocenes and two carbonyls), ωB97M-V is off by a mean of 0.22 eV (2.3%), which passes the limit of 5% that was set beforehand, as do its trends."], "members": [{"member": "TaF3(OH)", "ωB97M-V": 8.5, "PBE0-D3(BJ)": 8.49, "r²SCAN-D4": 8.39, "B2GP-PLYP-D3(BJ)": 8.39, "CCSD(T)": 8.41}, {"member": "Ta(OH)4", "ωB97M-V": 6.92, "PBE0-D3(BJ)": 6.88, "r²SCAN-D4": 6.8, "B2GP-PLYP-D3(BJ)": 6.76, "CCSD(T)": 6.81}], "agreement": {"margin": 0.05, "all methods": {"on_each_member's_sign": {"agree": 2, "disagree": 0}, "on_each_pair's_order": {"agree": 1, "disagree": 0}}, "PBE0-D3(BJ) against ωB97M-V": {"on_each_member's_sign": {"agree": 2, "disagree": 0}, "on_each_pair's_order": {"agree": 1, "disagree": 0}, "mean_difference": -0.025, "mean_absolute_difference_as_percent_of_the_mean_size": 0.3, "mean_absolute_difference_in_changes_between_members_as_percent_of_their_mean_size": 1.9}, "r²SCAN-D4 against ωB97M-V": {"on_each_member's_sign": {"agree": 2, "disagree": 0}, "on_each_pair's_order": {"agree": 1, "disagree": 0}, "mean_difference": -0.115, "mean_absolute_difference_as_percent_of_the_mean_size": 1.5, "mean_absolute_difference_in_changes_between_members_as_percent_of_their_mean_size": 0.6}, "B2GP-PLYP-D3(BJ) against ωB97M-V": {"on_each_member's_sign": {"agree": 2, "disagree": 0}, "on_each_pair's_order": {"agree": 1, "disagree": 0}, "mean_difference": -0.135, "mean_absolute_difference_as_percent_of_the_mean_size": 1.8, "mean_absolute_difference_in_changes_between_members_as_percent_of_their_mean_size": 3.2}, "CCSD(T) against ωB97M-V": {"on_each_member's_sign": {"agree": 2, "disagree": 0}, "on_each_pair's_order": {"agree": 1, "disagree": 0}, "mean_difference": -0.1, "mean_absolute_difference_as_percent_of_the_mean_size": 1.3, "mean_absolute_difference_in_changes_between_members_as_percent_of_their_mean_size": 1.3}}}, {"quantity": "the adiabatic ionisation energy, in eV", "methods_and_checks": ["Single points in PySCF, in a triple-zeta basis with diffuse functions (quadruple zeta for CCSD(T)), on ωB97X-D3(BJ) structures, with a shared spin–orbit shift and, unless the value is vertical, zero-point energy. A member may never have been made. Each ion has the lowest form that any start reached. Other isomers weren't searched for, and may lie lower. The check that follows covers only the members that are marked as within it. On 23 measured adiabatic ionisation energies of transition metals' compounds (small oxides, carbonyls, Cp compounds and three monofluorides), ωB97M-V is off by a mean of 0.22 eV (2.9%), which passes the limit of 5% that was set beforehand, as do its trends."], "members": [{"member": "TaF3(OH)", "ωB97M-V": 7.0, "PBE0-D3(BJ)": 6.96, "r²SCAN-D4": 6.92, "B2GP-PLYP-D3(BJ)": 6.93, "CCSD(T)": 6.98}, {"member": "Ta(OH)4", "ωB97M-V": 5.19, "PBE0-D3(BJ)": 5.18, "r²SCAN-D4": 5.2, "B2GP-PLYP-D3(BJ)": 5.09, "CCSD(T)": 5.19}], "agreement": {"margin": 0.05, "all methods": {"on_each_member's_sign": {"agree": 2, "disagree": 0}, "on_each_pair's_order": {"agree": 1, "disagree": 0}}, "PBE0-D3(BJ) against ωB97M-V": {"on_each_member's_sign": {"agree": 2, "disagree": 0}, "on_each_pair's_order": {"agree": 1, "disagree": 0}, "mean_difference": -0.025, "mean_absolute_difference_as_percent_of_the_mean_size": 0.4, "mean_absolute_difference_in_changes_between_members_as_percent_of_their_mean_size": 1.7}, "r²SCAN-D4 against ωB97M-V": {"on_each_member's_sign": {"agree": 2, "disagree": 0}, "on_each_pair's_order": {"agree": 1, "disagree": 0}, "mean_difference": -0.035, "mean_absolute_difference_as_percent_of_the_mean_size": 0.7, "mean_absolute_difference_in_changes_between_members_as_percent_of_their_mean_size": 5.0}, "B2GP-PLYP-D3(BJ) against ωB97M-V": {"on_each_member's_sign": {"agree": 2, "disagree": 0}, "on_each_pair's_order": {"agree": 1, "disagree": 0}, "mean_difference": -0.085, "mean_absolute_difference_as_percent_of_the_mean_size": 1.4, "mean_absolute_difference_in_changes_between_members_as_percent_of_their_mean_size": 1.7}, "CCSD(T) against ωB97M-V": {"on_each_member's_sign": {"agree": 2, "disagree": 0}, "on_each_pair's_order": {"agree": 1, "disagree": 0}, "mean_difference": -0.01, "mean_absolute_difference_as_percent_of_the_mean_size": 0.2, "mean_absolute_difference_in_changes_between_members_as_percent_of_their_mean_size": 1.1}}}, {"quantity": "the adiabatic electron affinity, in eV", "methods_and_checks": ["Single points in PySCF, in a triple-zeta basis with diffuse functions (quadruple zeta for CCSD(T)), on ωB97X-D3(BJ) structures, with a shared spin–orbit shift and, unless the value is vertical, zero-point energy. A member may never have been made. Each ion has the lowest form that any start reached. Other isomers weren't searched for, and may lie lower. The check that follows covers only the members that are marked as within it. On 36 measured adiabatic electron affinities of transition metals' compounds (mostly oxides and carbonyls, with only two halides), ωB97M-V is off by a mean of 0.20 eV (9.8%), which passes the limit of 12% that was set beforehand, as do its trends."], "members": [{"member": "TaF3(OH)", "ωB97M-V": 1.56, "PBE0-D3(BJ)": 1.34, "r²SCAN-D4": 1.27, "B2GP-PLYP-D3(BJ)": 1.52, "CCSD(T)": 1.66}, {"member": "Ta(OH)4", "ωB97M-V": 0.76, "PBE0-D3(BJ)": 0.55, "r²SCAN-D4": 0.51, "B2GP-PLYP-D3(BJ)": 0.75, "CCSD(T)": 0.93}], "agreement": {"margin": 0.05, "all methods": {"on_each_member's_sign": {"agree": 2, "disagree": 0}, "on_each_pair's_order": {"agree": 1, "disagree": 0}}, "PBE0-D3(BJ) against ωB97M-V": {"on_each_member's_sign": {"agree": 2, "disagree": 0}, "on_each_pair's_order": {"agree": 1, "disagree": 0}, "mean_difference": -0.215, "mean_absolute_difference_as_percent_of_the_mean_size": 18.5, "mean_absolute_difference_in_changes_between_members_as_percent_of_their_mean_size": 1.3}, "r²SCAN-D4 against ωB97M-V": {"on_each_member's_sign": {"agree": 2, "disagree": 0}, "on_each_pair's_order": {"agree": 1, "disagree": 0}, "mean_difference": -0.27, "mean_absolute_difference_as_percent_of_the_mean_size": 23.3, "mean_absolute_difference_in_changes_between_members_as_percent_of_their_mean_size": 5.0}, "B2GP-PLYP-D3(BJ) against ωB97M-V": {"on_each_member's_sign": {"agree": 2, "disagree": 0}, "on_each_pair's_order": {"agree": 1, "disagree": 0}, "mean_difference": -0.025, "mean_absolute_difference_as_percent_of_the_mean_size": 2.2, "mean_absolute_difference_in_changes_between_members_as_percent_of_their_mean_size": 3.8}, "CCSD(T) against ωB97M-V": {"on_each_member's_sign": {"agree": 2, "disagree": 0}, "on_each_pair's_order": {"agree": 1, "disagree": 0}, "mean_difference": 0.135, "mean_absolute_difference_as_percent_of_the_mean_size": 11.6, "mean_absolute_difference_in_changes_between_members_as_percent_of_their_mean_size": 8.8}}}, {"quantity": "the peak of the total cross section for ionisation by electrons, in Å²", "methods_and_checks": ["The binary-encounter-Bethe (BEB) model, on PySCF's Hartree–Fock orbitals with its threshold moved to DFT's ionisation energy, or on G₀W₀'s levels from ωB97X-D3(BJ). Both have core potentials beyond Ne. On 1 measured peak cross section of a transition metal's compound, BEB on Hartree–Fock's levels is off by 0.30 Å² (2.0%), but that is too few to judge."], "members": [{"member": "TaF3(OH)", "BEB on Hartree–Fock's levels": 8.1, "BEB on G₀W₀'s levels": 9.81}, {"member": "Ta(OH)4", "BEB on Hartree–Fock's levels": 11.4, "BEB on G₀W₀'s levels": 13.6}], "agreement": {"BEB on G₀W₀'s levels against BEB on Hartree–Fock's levels": {"on_each_member's_sign": {"agree": 2, "disagree": 0}, "on_each_pair's_order": {"agree": 1, "disagree": 0}, "mean_difference": 1.96, "mean_absolute_difference_as_percent_of_the_mean_size": 20.1, "mean_absolute_difference_in_changes_between_members_as_percent_of_their_mean_size": 14.8}}}, {"quantity": "the mean static electronic polarisability, in Å³", "methods_and_checks": ["ωB97M-V without its VV10 term, in PySCF, with all electrons in x2c-TZVPPall and diffuse functions. The polarisability is the electronic part alone, from the dipole in small static fields. The check that follows covers only the members that are marked as within it. On 16 measured polarisabilities (of hydrides, halides, three metallocenes and OsO4), ωB97M-V is off by a mean of 0.31 Å³ (3.6%), which passes the limit of 6% that was set beforehand, as do its trends."], "members": [{"member": "TaF3(OH)", "ωB97M-V": 6.81}, {"member": "Ta(OH)4", "ωB97M-V": 9.31}]}]}